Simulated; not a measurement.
{"formula": "CuCr2O4", "space_group": "I4_1/amd", "property": "quasiparticle band gap", "method": {"name": "G₀W₀ from HSE06, without phonons or spin–orbit coupling, but for the values that name the coupling", "program": "VASP 6.6.1", "known_error": "In our tests on 15 magnetic insulators of 3d metals, G₀W₀ from HSE06 was within 0.45 eV of the measured gap, mostly an optical one, in five of divalent manganese, and 0.8 to 1.8 eV too wide in the others, but in one more, which r²SCAN leaves nearly without a gap, it was 1.1 eV too narrow."}, "notes": ["The d orbitals of Cr are filled as in the ground state, but neither HSE06 nor G₀W₀ has a U.", "The least direct gap is taken within one spin.", "HSE06 can hold up moments and open a false gap in a compound that is really a metal, as many with one d electron or a mixed valence are.", "Excitations within a partly filled d shell can absorb light far below this gap.", "VASP gives the quasiparticle levels, in the ground state's magnetic order, and our own scripts extrapolate them in k-points and basis and interpolate them between k-points.", "Coordinates of k are in the reciprocal axes of the conventional cell.", "The remaining notes are on the crystal's structure and ground state.", "r²SCAN binds monovalent Cu in oxides too weakly against divalent Cu and the metal, by about 0.1 eV for each Cu atom in our test against measurement. So it makes Cu₂O unstable against CuO and Cu, though the real one is stable.", "r²SCAN+U can choose the wrong magnetic order, or give one to a crystal that really has none."], "caution": "The crystal's structure or ground state is in some doubt; see the notes after the results.", "structure": {"origin_choice": 2, "cell": {"a": 6.034, "c": 7.817}, "sites": [["Cu", "4a", 0, 0.75, 0.125], ["Cr", "8d", 0, 0, 0.5], ["O", "16h", 0, 0.0357, 0.2483]], "relaxed_in": "r²SCAN+U (U = 1 eV on Cr)", "starting_structure": "a measured one from the Crystallography Open Database"}, "values": {"band_gap_eV": 2.7, "gap_type": "indirect, but nearly direct", "valence_top_at": "near k = (0, 0, 0.78)", "conduction_bottom_at": "Γ", "least_direct_gap_eV": 2.78, "least_direct_gap_at": "near k = (0.26, 0.26, 0.22)", "numerical_error_eV": 0.13, "band_gap_with_spin_orbit_eV": 2.69, "band_gap_in_HSE06_eV": 2.1, "distance_between_the_two_spins'_valence_tops_eV": 1.13, "distance_between_the_two_spins'_conduction_bottoms_eV": 1.4, "quasiparticle_weight_at_valence_top": 0.75, "quasiparticle_weight_at_conduction_bottom": 0.69}, "ground_state": {"method": "r²SCAN+U", "program": "our DFT code", "energy_above_hull_meV_per_atom": 15, "band_gap_eV": 0.13, "magnetic_order": "ferrimagnetic"}, "notes_on_the_results": {"notes": ["Both edges belong to the majority spin.", "The valence top of the majority spin lies 1.13 eV above the other spin's, and the conduction bottom of the majority spin lies 1.40 eV below the other spin's. The two bottoms lie 2.19 eV apart in r²SCAN+U and 1.78 eV apart in HSE06.", "By their charge within the atoms' spheres, at the nearest k-points that were calculated, the states at the top are 57% Cr d and 32% O p, and those at the bottom 68% Cu d and 14% Cr d. Those at the other spin's bottom are 70% Cr d. In these runs HSE06's own gap is 2.10 eV. The electrons' permittivity ε∞, in the RPA on HSE06's orbitals, is 4.5 on the finest mesh. The quasiparticles' weights Z are 0.75 at the top and 0.69 at the bottom.", "Convergence: meshes of 4 and 8 k-points, with the screening and the empty bands cut off at 100 eV, put the two edge states 2.84 eV apart. Extrapolating the mesh changes that by +0.01 eV, and extrapolating the basis by −0.15 eV. These steps are numerical, and only their sum is G₀W₀'s gap. The basis's effect was found by G₀W₀ from r²SCAN+U on a coarse mesh, with cutoffs of up to 380 eV, and carried to these states by a fit on their orbitals. The gap's numerical error is about ±0.13 eV, mostly from the basis. The error of the conduction bottoms' distance is about ±0.12 eV.", "With spin–orbit coupling and the spins along c, the gap is 2.69 eV and the two spins' conduction bottoms lie 1.39 eV apart. The shifts are those of like states in self-consistent r²SCAN+U, at the edges' k-points and others near them in energy. That run has a U of 4 eV, starts from the collinear filling of the d orbitals, and tries no other.", "The remaining notes are on the crystal's structure and ground state.", "The gap depends on the magnetic order: on the k-points of the final runs in r²SCAN+U, an order with opposed spins at +4.4 meV per Cu or Cr atom has a gap about 0.4 eV wider than the given order's."]}, "run_times": {"this_property": ["VASP, G₀W₀@HSE06 quasiparticle energies with ground states in r²SCAN+U and HSE06, 2 runs (14 atoms, 400 bands, 100 eV screening cutoff, spin-polarised): 19 min (4 k-points) and 31 min (2×2×2 k-mesh) on 16 vCPUs.", "VASP, G₀W₀@r²SCAN+U quasiparticle energies with their ground state (14 atoms, 4 k-points, 400 bands, 100 eV screening cutoff, spin-polarised): 2.5 min on 16 vCPUs (Intel Xeon).", "VASP, G₀W₀@r²SCAN+U quasiparticle energies with their ground state, 2 runs (14 atoms, 4 k-points, spin-polarised): 15 min (1,440 bands, 260 eV screening cutoff) and 1.7 h (2,464 bands, 380 eV screening cutoff) on 32 vCPUs (AMD EPYC).", "VASP, r²SCAN+U band energies with and without spin–orbit coupling, including their ground state (14 atoms, 4 k-points, spin-polarised): 7.6 min on 16 vCPUs (AMD EPYC).", "Together these used 77 vCPU-hours."]}}